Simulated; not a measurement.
{"formula": "PrPd2As2", "space_group": "I4/mmm", "property": "plasma frequency and Fermi velocity", "method": {"name": "r²SCAN", "program": "Our DFT code and BoltzTraP2 26.3.1", "known_error": "In our tests on 28 metals, its plasma frequencies missed the measured ones by 13% in the median and were mostly too high, most of all in the magnets Fe and FeSn, at 1.7 and 2.6 times the measured."}, "notes": ["BoltzTraP2 interpolated the bands from 525 irreducible k-points. The sums over the Fermi surface are at 300 K, without spin–orbit coupling. The plasma frequency is Drude's, unscreened. All electrons are taken to have one mean free path λ, which isn't calculated. Correlations that make electrons heavier are left out.", "The remaining notes are on the crystal's structure and ground state.", "A real form can lie above another if it is made at high pressure or temperature. DFT can also misrank two forms, as r²SCAN puts rutile above anatase, and hcp Co above bcc.", "Pr is calculated as trivalent, with its 4f electrons held in the core, so their moment and levels are left out. Its PAW file is pslibrary's, regenerated with an added f projector that was set by agreement with VASP."], "caution": "The crystal's structure or ground state is in some doubt; see the notes after the results.", "values": {"plasma_frequency_eV": 4.42, "rms_fermi_velocity_1e5_m_per_s": 6.92, "resistivity_times_mean_free_path_1e-16_ohm_m2": 17.8, "lowest_plasma_frequency_eV": 4.1, "highest_plasma_frequency_eV": 4.99, "resistivity_times_mean_free_path_along_best_axis_1e-16_ohm_m2": 13.7, "resistivity_times_mean_free_path_along_worst_axis_1e-16_ohm_m2": 20.9}, "structure": {"cell": {"a": 4.294, "c": 10.453}, "sites": [["Pr", "2a", 0, 0, 0], ["Pd", "4d", 0, 0.5, 0.25], ["As", "4e", 0, 0, 0.3799]], "relaxed_in": "r²SCAN", "starting_structure": "a calculated one from the Materials Project"}, "ground_state": {"method": "r²SCAN", "program": "our DFT code", "energy_above_hull_meV_per_atom": 28, "magnetic_order_without_4f_moments": "none"}, "notes_on_the_results": {"notes": ["The plasma frequency is 4.10 eV in the ab plane and 4.99 along c, with a root mean square of 4.42. On their own k-mesh, these sums have 0.30 states per eV and atom at the Fermi level.", "The resistivity times λ is 20.9 × 10⁻¹⁶ Ω m² in the ab plane and 13.7 along c, with a harmonic mean of 17.8.", "The remaining notes are on the crystal's structure and ground state.", "Another structure of this formula, one built by analogy with a form of PrNi₂As₂, in space group P4/nmm, lies 19 meV per atom below the crystal."]}, "run_times": {"this_property": ["Our DFT code, r²SCAN single point with band energies, 4 runs (5 atoms, 512 k-points): from 10 s (bands at 89 k-points) to 23 s (bands at 320 k-points) on 4 vCPUs (AMD EPYC), summing to 68 s.", "Our DFT code, r²SCAN single point with band energies (5 atoms, 512 k-points, bands at 525 k-points): 9 s on 16 vCPUs (AMD EPYC).", "BoltzTraP2, band interpolation and Boltzmann transport, 3 runs (5 atoms, 3 bands): from 7 s (89 irreducible k-points) to 8 s (525 irreducible k-points) on 4 vCPUs (Intel Xeon), summing to 23 s.", "Together these used 8.5 vCPU-minutes."]}}